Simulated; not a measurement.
{"formula": "SiO2", "space_group": "P3_221", "property": "point defect", "of": {"defect": "Br on O's site"}, "method": {"name": "DD-RSH-CAM supercell at one k-point, with the atoms relaxed from where r²SCAN left them after a search in PBEsol, and corrected for its size, with r²SCAN's changes of energy in a larger supercell of 162 atoms", "program": "VASP 6.6.1, with our DFT code for the band gap and the permittivities, and pydefect 0.10.1 for the correction", "known_error": "This sort of defect wasn't checked systematically, but donors' levels deeper than 0.1 eV were 0.4 eV from measured ones on average, and anion vacancies' 0.2 eV; those tests had no larger supercell and no relaxation in the hybrid. This method failed a later check on impurities of many sorts, though it would have passed without the cases in Ge. It missed 6 of 24 measured levels, and we allowed at most a fifth. With each missed one put at a band edge, it was off by 19% of the gap on average, and a guess of mid-gap by 28%. That leaves out 82 more, which it hadn't settled or hadn't been run for. Of the 17 in hosts other than Ge it missed 3, and was off by 14%, against that guess's 25%."}, "notes": ["Charges from +1 to −1 were calculated, in a supercell of 72 atoms whose images lie 9.8 Å apart. There, at one mean-value k-point, away from Γ, VASP relaxed twelve defect structures with PBEsol, and then, with r²SCAN, the best at each charge that the defect held. A relaxation stops, often at its first step in the second functional, once it is predicted to gain under 4 meV more in the first or 8 meV in the second, and that gain is counted. One that runs out of steps may have up to 50 meV left. The size correction (after Kumagai and Oba) uses a static permittivity of 4.4 to 4.6 by axis.", "The remaining notes are on the crystal's structure and ground state.", "The gap in r²SCAN is typically 20 to 30% too narrow, by our tests."], "caution": "Some of these results are doubtful; see the notes after them.", "values": {"stable_charges": null, "transition_levels": null}, "structure": {"cell": {"a": 4.923, "c": 5.418}, "sites": [["Si", "3a", 0.4693, 0, "2/3"], ["O", "6c", 0.1448, 0.7315, 0.5483]], "relaxed_in": "r²SCAN", "starting_structure": "a measured one from the Crystallography Open Database"}, "ground_state": {"method": "r²SCAN", "program": "our DFT code", "energy_above_hull_meV_per_atom": 0, "magnetic_order": "none"}, "notes_on_the_results": {"notes": ["VASP then relaxed the perfect cell and three of the defect's structures in DD-RSH-CAM, on the same lattice. The perfect cell's atoms moved by up to 0.12 Å, which gained 1.12 eV, and the defect's structures were given the same moves beforehand. The valence-band top is the perfect cell's highest level, moved by r²SCAN's step from its k-point to the true top. The gap of 10.94 eV is DD-RSH-CAM's by our DFT code on r²SCAN's structure, plus the 0.09 eV by which relaxing widened it at the cell's k-point. DD-RSH-CAM's share of exact exchange falls from 100% at short range to 42% at long range, which is the inverse of the crystal's electronic permittivity, and is half way between at 0.3 Å.", "With r²SCAN, VASP also relaxed the states that are stable or nearly so in a larger supercell, of 162 atoms whose images lie 13.8 Å apart, and corrected them likewise. That changed their energies by −0.10 eV at +1, −0.26 eV at 0 and −0.03 eV at −1. DD-RSH-CAM wasn't run in that cell, and its energies at those charges are given the same changes. A still larger cell might move a level by up to as much again, either way.", "Its levels in DD-RSH-CAM aren't settled, since not every run finished soundly.", "Counting from the valence-band top, the study from r²SCAN's energies, in HSE06's gap of 7.8 eV, has (+1/0) at 5.75 eV; (0/−1) at 5.77 eV. That puts (+1/0) 2.03 eV and (0/−1) 2.00 eV below HSE06's conduction-band bottom.", "These further numbers aren't settled. A state at a charge of −1 isn't counted, since in the hybrid even the atoms far from the defect moved a long way. If it is counted, then by DD-RSH-CAM's own states, at +1, 0 and −1, (+1/−1) lies 3.23 eV below the conduction-band bottom.", "The functionals r²SCAN and HSE06 agree that this defect can turn positive (a donor level) or negative (an acceptor level), but not on its charges: in r²SCAN it is stable at a charge of +1, 0 and −1; in HSE06 at +1 and −1. A level counts here however deep it is, and needn't dope the crystal. Further charges may be stable in HSE06. The defect has no settled list of charges in DD-RSH-CAM. No level has a value in two of them. These results aren't independent: each hybrid starts from r²SCAN's structures and spins and tries no other charge, and r²SCAN takes HSE06's band edges."]}, "run_times": {"this_property": ["Our DFT code, r²SCAN DFPT permittivity and Born charges with their ground state (9 atoms, 5×5×5 k-mesh, further k-points of its own for the field's response): 7 s on 4 vCPUs (AMD EPYC 9R45).", "Our DFT code, RPA@r²SCAN dielectric matrix at one q-point with its ground state (9 atoms, 9 k-points, 1,021 empty bands, 150 eV screening cutoff): 10 s on 16 vCPUs (AMD EPYC).", "Our DFT code, DD-RSH-CAM single point (9 atoms, 4×4×4 k-mesh): 12 s on 16 vCPUs (AMD EPYC).", "Our DFT code, DD-RSH-CAM's screened stand-in single point with band energies (9 atoms, 4×4×4 k-mesh, bands at 3 k-points): 17 s on 16 vCPUs (AMD EPYC).", "Our DFT code, r²SCAN single point (9 atoms, 5×5×5 k-mesh): 3 s on 4 vCPUs (AMD EPYC).", "Our DFT code, HSE06 single point with band energies (9 atoms, 4×4×4 k-mesh, bands at 3 k-points): 11 s on 16 vCPUs (AMD EPYC).", "Our DFT code, r²SCAN single point with band energies (9 atoms, 180 k-points, bands at 4 k-points): 4 s on 4 vCPUs (AMD EPYC).", "Our DFT code, r²SCAN DFPT Γ-point phonons, permittivity and Born charges with their ground state (9 atoms, 5×5×5 k-mesh, further k-points of its own for the field's response): 11 s on 16 vCPUs (AMD EPYC).", "pydefect, finite-size charge corrections, 15 runs: 2 to 3 s each on 4 vCPUs (AMD EPYC), summing to 32 s.", "Its runs, timed or not, include those on the perfect crystal, and the semilocal search for the defect's structures."]}}